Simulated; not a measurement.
{"formula": "Zn3As2", "space_group": "P4_2/nmc", "property": "an insulator's band gap by Slater's half-occupation idea, a semilocal stand-in for GW", "method": {"name": "the DFT-1/2 method, starting from the crystal as relaxed in r²SCAN", "program": "VASP 6.6.1; Quantum ESPRESSO 7.5 for the free atoms' tabulated potentials", "run_in": "PBEsol-1/2", "in_general": "Ferreira, Marques and Teles's method (2008) adds to PBEsol the change in an atom's potential on losing half an electron, cut off to give the widest gap. It is self-consistent, without spin–orbit coupling. Against Tran and Blaha's measured gaps (2017), ours average 0.3 eV too wide for 32 semiconductors (at worst 1.0), and too narrow for five wide-gap oxides (0.5), seven wide-gap halides (1.0), and copper(I) oxide and halides (0.9). Quantum ESPRESSO's atomic code gives that change in the potential, and VASP the levels. Our own scripts trim the change, add it to the PAW data, choose the shells and radii, and find the band edges.", "caveats": ["Its base functional and its rule for d shells were kept here partly because the alternatives overshot measured gaps further, and this crystal may have been among those compared."]}, "caution": "Some of these results are doubtful; see the notes after them.", "structure": {"origin_choice": 2, "cell": {"a": 8.316, "c": 11.736}, "sites": [["Zn", "8g", 0.25, 0.0302, 0.136], ["Zn", "8g", 0.25, 0.5029, 0.3951], ["Zn", "8g", 0.25, 0.5285, 0.8607], ["As", "4c", 0.75, 0.25, 0.0022], ["As", "4d", 0.25, 0.25, 0.4962], ["As", "8f", 0.002, 0.998, 0.25]], "relaxed_in": "r²SCAN", "starting_structure": "a calculated one from the Materials Project"}, "values": {"band_gap_in_PBEsol-1/2_in_eV": 0.82, "excess_of_the_least_direct_gap_over_the_band_gap_in_PBEsol-1/2_in_eV": 0}, "notes_on_the_results": {"notes": ["Band gap in PBEsol-1/2, by VASP, on the structure that r²SCAN gave: 0.82 eV, direct, at Γ.", "In plain PBEsol, the valence top's projection on the atoms' orbitals is 74% As p and 14% Zn d. Half an electron was taken from As 4p.", "The radius was scanned on a coarser k-mesh, where plain PBEsol gives no gap. With As 4p's potential cut off at 1.50, 1.76 and 2.06 Å, the gap is 0.53, 0.78 and 0.78 eV, so 1.90 Å was taken, at the peak of a curve through those.", "With the correction, Zn 3d holds 18% of the top on that mesh, short of the quarter from which a shell is corrected. Correcting it too would give 1.23 eV there, in place of 0.82. That threshold is only a convention, and a like crystal may fall on its other side.", "With the correction, the projection is 74% As p and 18% Zn d at the valence top, and 68% Zn s and 13% As s at the conduction bottom.", "Band gap in r²SCAN itself, by our DFT code in the ground state: 0.22 eV, direct, at Γ."]}, "run_times": {"this_calculation": ["VASP, PBEsol-1/2 ground state and band-edge search, with the coarser runs that choose the correction (40 atoms, 36 k-points): 65 min on 16 vCPUs (AMD EPYC)."]}}